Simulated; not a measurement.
{"formula": "ZrRh5Zn2", "space_group": "I4/mmm", "property": "relaxed structure and formation energy", "method": {"name": "r²SCAN", "program": "dft", "known_error": "On alloys and other crystals with few anions or none in our tests, it missed measured formation enthalpies by 0.05 eV per atom and volumes by 1.5% on average. Its competing phases and elements may have used any of our builds. Put on one zero, their energies agreed within 0.13 meV per atom in nine of ten, but about one magnetic run in fifty ended in another state."}, "notes": ["A learned potential took the relaxation's first steps, and DFT finished it. No distortion of lower symmetry was looked for, except any that an order of spins or orbitals brings, so the crystal may be unstable against one.", "The hull is built from a list of measured and predicted phases of these elements, in the same method. Most of those were relaxed by a learned potential and then loosely by DFT, which in a few left the potential's cell as it was.", "In our tests the cohesive energies of 22 transition metals missed by 0.4 eV per atom on average, and a compound carries its elements' errors in proportion.", "The states at the Fermi level are averaged over about 0.1 eV.", "A label such as Rh1 counts that element's sites, in the structure's order.", "The formation energy is relative to ω-Zr (lower in r²SCAN than its usual form), fcc Rh and hcp Zn.", "Our list of phases has no other structure of this formula, so none was compared."], "structure": {"cell": {"a": 4.037, "c": 14.024}, "sites": [["Zr", "2a", 0, 0, 0], ["Rh", "2b", 0, 0, 0.5], ["Rh", "8g", 0, 0.5, 0.1336], ["Zn", "4e", 0, 0, 0.2499]], "relaxed_in": "r²SCAN", "before_relaxation": {"source": "a calculated one from the Alexandria database", "space_group": "I4/mmm", "cell": {"a": 4.071, "c": 14.24}, "sites": [["Zr", "2a", 0, 0, 0], ["Rh", "2b", 0, 0, 0.5], ["Rh", "8g", 0, 0.5, 0.133], ["Zn", "4e", 0, 0, 0.25]]}}, "values": {"formation_energy_eV_per_atom": -0.566, "energy_above_hull_meV_per_atom": 22, "cohesive_energy_eV_per_atom": 5.05, "band_gap_eV": 0.0, "states_at_fermi_level_per_eV_per_atom": 0.48, "unenhanced_sommerfeld_coefficient_mJ_per_K2_per_mol_of_atoms": 1.12, "density_g_per_cm3": 10.7, "volume_Å3_per_atom": 14.29, "magnetic_order": "none", "dimensions_of_bonding": 3, "is_polar": false, "nearest_neighbours_Å": {"Rh–Zn": 2.6, "Rh–Rh": 2.75, "Zr–Rh": 2.75}, "neighbours": {"Zr": "12 Rh (8 at 2.75 and 4 at 2.85 Å) [cuboctahedron]", "Rh1": "8 Rh at 2.75 Å and 4 Zr at 2.85 Å [cuboctahedron]", "Rh2": "4 Zn at 2.60 Å, 2 Zr at 2.75 Å and 6 Rh (2 at 2.75 and 4 at 2.85 Å)", "Zn": "8 Rh at 2.60 Å and 4 Zn at 2.85 Å [cuboctahedron]"}, "shortest_distances_of_other_pairs_Å": {"Zr–Zn": 3.5}, "lowest_mixture_of_other_formulas": [{"formula": "RhZn", "space_group": "Pm-3m", "share_of_atoms": 0.5, "formation_energy_eV_per_atom": -0.436, "structure_is_from": "the Materials Project"}, {"formula": "ZrRh3", "space_group": "Pm-3m", "share_of_atoms": 0.5, "formation_energy_eV_per_atom": -0.74, "structure_is_from": "the Materials Project"}], "energy_above_that_mixture_meV_per_atom": 22}, "notes_on_the_results": {"notes": ["No lower state came from starting with parallel spins."]}, "run_times": {"relaxation_and_ground_state": ["The learned potential PET-MAD, first guess at the structure, which DFT may not use (8 atoms): 14 s on 4 vCPUs (AMD EPYC).", "r²SCAN single point, 5 runs (8 atoms): from 8 s (72 k-points, spin-polarised) to 12 s (800 k-points) on 4 vCPUs (AMD EPYC), summing to 50 s.", "r²SCAN relaxation (8 atoms, 400 k-points, 5 steps): 17 s on 4 vCPUs (AMD EPYC).", "r²SCAN single point with band energies (8 atoms, 400 k-points, bands at 172 k-points): 19 s on 4 vCPUs (AMD EPYC).", "Together these used 6.7 vCPU-minutes."]}}